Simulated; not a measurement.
{"formula": "CuAl2O4", "space_group": "I4_1/amd", "property": "band gap", "method": {"name": "HSE06, without phonons or spin–orbit coupling", "program": "dft", "known_error": "In our tests on nine magnetic oxides of copper, HSE06's gap was always wider than the measured one, by 1.4 eV on average."}, "notes": ["Whether the gap is direct is judged in the zone of the magnetic cell, which is twice as large as the crystal's primitive cell and folds its bands.", "Excitations within a partly filled d shell can absorb light far below this gap.", "The remaining notes are on the crystal's structure and ground state.", "r²SCAN can choose the wrong magnetic order, or give one to a crystal that really has none."], "structure": {"origin_choice": 2, "cell": {"a": 5.853, "c": 7.624}, "sites": [["Cu", "4a", 0, 0.75, 0.125], ["Al", "8d", 0, 0, 0.5], ["O", "16h", 0, 0.0379, 0.2531]], "relaxed_in": "r²SCAN", "starting_structure": "a calculated one from the Open Quantum Materials Database"}, "values": {"band_gap_eV": 3.05, "gap_type": "indirect", "least_direct_gap_eV": 3.17, "sizes_of_the_largest_moments_within_atomic_spheres_μB": {"Cu": 0.79}}, "ground_state": {"method": "r²SCAN", "program": "dft", "energy_above_hull_meV_per_atom": 65, "band_gap_eV": 0.48, "magnetic_order": "antiferromagnetic"}, "run_times": {"this_property": ["HSE06 single point with band energies (28 atoms, 32 k-points, bands at 3 k-points, spin-polarised): 40 s on 16 vCPUs (AMD EPYC)."]}}